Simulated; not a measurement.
{"formula": "SrCu2F8", "space_group": "C2/m", "property": "electric field gradients and quadrupole couplings", "method": {"name": "r²SCAN+rVV10", "program": "dft", "known_error": "In our tests on 74 crystals, 83 quadrupole couplings of various elements lay typically 10% from the measured ones, and within 25% four times in five, though small ones can be far off."}, "notes": ["The gradients are for atoms at rest. Vzz is the tensor's principal value of largest size. A coupling is the size of eQVzz/h, for the isotope's tabulated quadrupole moment Q (Stone, IAEA, INDC(NDS)-0833, 2021). A site's number counts its element's sites in the structure's order.", "The remaining notes are on the crystal's structure and ground state.", "In our tests on oxides and fluorides of Cu or Ag that is beyond divalent, the gap in r²SCAN+rVV10 was typically 45 to 65% narrower than HSE06's, which may itself be too wide."], "caution": "The crystal's structure or ground state is in some doubt; see the notes after the results.", "values": {"sites": {"Sr": {"Vzz_1e21_V_per_m2": 7.77, "asymmetry": 0.33, "isotope": "87Sr", "quadrupole_coupling_size_MHz": 57.3, "highest_NQR_line_MHz": 9.47}, "Cu": {"Vzz_1e21_V_per_m2": -26.6, "asymmetry": 0.01, "Vzz_axis": "along c", "isotope": "63Cu", "quadrupole_coupling_size_MHz": 141, "highest_NQR_line_MHz": 70.7}, "F1": {"Vzz_1e21_V_per_m2": 20.1, "asymmetry": 0.28}, "F2": {"Vzz_1e21_V_per_m2": 20.0, "asymmetry": 0.36}, "F3": {"Vzz_1e21_V_per_m2": 21.5, "asymmetry": 0.07}}}, "structure": {"cell": {"a": 8.623, "b": 7.346, "c": 4.858, "beta": 101.37}, "sites": [["Sr", "2a", 0, 0, 0], ["Cu", "4i", 0.3801, 0, 0.72], ["F", "4i", 0.1725, 0, 0.6654], ["F", "4i", 0.4109, 0, 0.2279], ["F", "8j", 0.12, 0.262, 0.2672]], "relaxed_in": "r²SCAN+rVV10", "starting_structure": "a calculated one from the Alexandria database"}, "ground_state": {"method": "r²SCAN+rVV10", "program": "dft", "energy_above_hull_meV_per_atom": 108, "magnetic_order": "none"}, "notes_on_the_results": {"notes": ["By Löwdin's projections, Cu's d orbitals hold 8.95 electrons, and dxy + dx²−y² − (dxz + dyz)/2 − dz² is −0.93, with z along the axis of Vzz. These counts move charge from anions to cations, so they compare only between sites with like neighbours, and to about 0.03 electron. A positive imbalance makes Vzz more positive, but uneven p orbitals, which aren't counted, often outweigh it.", "The remaining notes are on the crystal's structure and ground state.", "Another structure of this formula, one from Alexandria in space group C2, lies 41 meV per atom below the crystal."]}, "run_times": {"this_property": ["r²SCAN+rVV10 single point with electric field gradients (11 atoms, 256 k-points): 8 s on 16 vCPUs (AMD EPYC).", "r²SCAN+rVV10 single point (11 atoms, 256 k-points): 12 s on 16 vCPUs (AMD EPYC).", "Together these used 5.3 vCPU-minutes."]}}